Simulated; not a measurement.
{"formula": "Yb6Fe23", "space_group": "Fm-3m", "property": "optical response and colour of a metal", "method": {"name": "r²SCAN", "program": "dft", "known_error": "In our tests on 21 metals, its reflectance near 633 nm missed the measured one by 4 percentage points in the median, but by 19 to 28 in copper, TiN and AuAl₂, and in an earlier test by 38 in VN."}, "notes": ["The spectrum is that of independent particles, without local fields or spin–orbit coupling. The free electrons' damping isn't calculated, but taken as 0.1 eV. The transitions between bands are smeared by 0.1 eV, and their lifetimes, which would smooth peaks and dips, are left out.", "A reflectance is a flat surface's at normal incidence, and the colour is that of its mirror reflection in daylight. They and ε are means over polarisations. The film is free-standing and has that mean ε, and the sunlight is AM1.5G. The sphere is far smaller than the wavelength, and a value for a range is a mean over photon energy. The dip is the lowest clear local minimum from 390 to 750 nm, and its place is only rough.", "These are the figures of the magnetic order that is given, and can change much with that order. The plasma energy and colour can be far off if the moments are false. Correlation, which makes the electrons of a narrow f band heavier, is left out, so the real plasma energies are probably lower. r²SCAN misplaces the f levels of Yb, so the transitions from or to them are unreliable.", "The lowest plasmon is taken as the first energy at which ε₁ rises through zero with an ε₂ under 2, or under 5 if that zero is sharp. The strongest peak of energy loss can lie far higher. Over 8 eV ε₁ often grazes zero, so the plasmon can be many eV wide, and another zero could have counted. Its energy hasn't been tested against measurement.", "The remaining notes are on the crystal's structure and ground state.", "r²SCAN binds trivalent Yb too weakly, by about 0.6 eV for each Yb atom beyond its usual error, and divalent YbCl₂ by 0.4, in our tests against measurement. It also puts Yb's filled 4f levels too high, which narrows the gap of a compound of divalent Yb or closes it. r²SCAN puts the magnetic metals Cr, Fe and Co too low in energy beside many of their compounds, so one that has been made can seem unstable, most of all where that element is among its competing phases.", "r²SCAN can give a metal moments that are too large, or that the real one lacks, and can choose the wrong order."], "values": {"unscreened_plasma_energy_of_free_electrons_eV": 2.71, "lowest_plasmon_eV": 8.76, "interband_onset_eV": null, "reflectance_percent": {"450 nm": 53, "550 nm": 52, "633 nm": 54, "650 nm": 54}, "permittivity_at_633_nm": {"ε1": -1.0, "ε2": 19}, "dip_in_reflectance": {"wavelength_nm": 560, "reflectance_percent": 52}, "interband_ε2": {"0.5 eV": 99, "0.75 eV": 50, "1 eV": 41, "1.25 eV": 29, "1.5 eV": 23, "2 eV": 18, "3 eV": 15, "5 eV": 5.3}, "plasmonic_quality_−ε1/ε2_at_633_nm": 0.06, "colour_CIELAB": {"L*": 77, "a*": 2, "b*": -1, "C*": 2}, "sunlight_absorbed_by_an_opaque_piece_percent": 41, "daylight_through_a_10_nm_film_percent": 25, "absorption_of_a_small_sphere_in_water_um2_per_um3": {"400 to 700 nm": 15, "700 to 1350 nm": 5.5}, "mean_interband_ε2_from_800_to_2500_nm": 43}, "structure": {"cell": {"a": 12.016}, "sites": [["Yb", "24e", 0.2909, 0, 0], ["Fe", "4a", 0, 0, 0], ["Fe", "24d", 0, 0.25, 0.25], ["Fe", "32f", 0.1216, 0.1216, 0.1216], ["Fe", "32f", 0.3241, 0.3241, 0.3241]], "relaxed_in": "r²SCAN", "starting_structure": "a measured one from the Crystallography Open Database"}, "ground_state": {"method": "r²SCAN", "program": "dft", "energy_above_hull_meV_per_atom": 68, "magnetic_order": "ferromagnetic"}, "notes_on_the_results": {"notes": ["The mean ε₁ first rises through zero at 2.13 eV, but with an ε₂ of 18 that is too damped to count as a plasmon. The lowest zero that is sharp, or has little loss, is the plasmon at 8.76 eV.", "The mean ε₂ of the transitions between bands is already over 1 at 0.3 eV, the lowest energy that is looked at, so no onset is given. A clear window, in which it stays under 1 just above the plasmon, is looked for only where the plasmon lies under 5 eV.", "The absorption of a small sphere of it in water has no strong, clear peak between 0.5 and 5 eV, but rises to 97 μm² per μm³ by 5 eV. The sphere's plasmon needs ε₁ near −3.5 and a small ε₂."]}, "run_times": {"this_property": ["r²SCAN single point with independent-particle optics (29 atoms, 6×6×6 k-mesh, 277 empty bands, k·p interpolation between the k-points, spin-polarised): 1.9 h on 16 vCPUs (Intel Xeon)."]}}